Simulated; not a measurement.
{"material": "amorphous Ge₄₄Si₂₃Te₂₀Se₁₃", "nominal_atomic_percent": {"Ge": 44.0, "Se": 13.0, "Si": 23.0, "Te": 20.0}, "how_its_cells_were_made": "A learned potential (a NEP) cooled 6 melts of about 100 atoms (starting temperature 1200 K) at 0.7 K/ps, under 0.3 GPa, and another, PET-MAD, annealed them. VASP, in r²SCAN+rVV10 without spin, then relaxed each glass's atoms and volume at 0 K. The melts were cooled under a load, which was chosen to bring six trial glasses near their measured densities. So fast a quench leaves more disorder than a real glass has, and the composition may really crystallise or unmix.", "cell": "Number 6 of 6. One cell's values scatter about the glass's.", "atoms_in_the_cell": {"Ge": 44, "Se": 13, "Si": 23, "Te": 20}, "structure": {"method": "A learned potential's quench, last relaxed in r²SCAN+rVV10 by our DFT code.", "cubic_cell_side_angstrom": 13.924, "positions_angstrom": {"Ge": [[4.45, 10.28, 11.27], [10.16, 8.21, 4.57], [4.0, 6.56, 0.32], [0.53, 9.45, 10.56], [5.44, 10.29, 1.59], [0.71, 7.57, 8.83], [10.29, 13.82, 6.39], [0.68, 10.06, 5.42], [3.19, 4.25, 9.54], [13.16, 10.8, 8.86], [2.67, 1.77, 4.27], [11.84, 7.85, 0.14], [10.99, 10.48, 3.86], [11.55, 5.71, 7.33], [13.65, 6.66, 3.32], [5.49, 0.81, 4.51], [13.44, 8.29, 6.73], [1.95, 5.47, 5.91], [5.85, 2.82, 2.96], [0.86, 3.62, 8.86], [10.24, 13.25, 8.76], [12.11, 6.89, 5.24], [11.87, 12.29, 10.23], [8.48, 7.33, 12.65], [3.46, 13.39, 5.16], [1.48, 9.32, 0.64], [10.56, 10.76, 11.71], [4.42, 2.78, 7.84], [9.74, 4.41, 3.45], [13.19, 0.21, 11.28], [8.1, 12.18, 9.02], [2.63, 12.68, 13.31], [8.96, 6.75, 2.82], [13.58, 1.42, 9.06], [9.44, 10.5, 1.89], [11.88, 12.37, 5.26], [0.19, 12.07, 2.23], [3.1, 10.16, 2.35], [1.28, 2.57, 11.88], [13.76, 4.53, 6.76], [9.52, 8.23, 0.87], [5.65, 5.31, 12.91], [3.69, 3.77, 5.55], [12.05, 8.72, 11.74]], "Se": [[4.64, 9.43, 5.81], [0.33, 11.34, 13.77], [7.24, 1.82, 12.64], [11.58, 9.31, 7.86], [11.11, 1.43, 11.97], [2.55, 12.49, 2.44], [6.06, 7.93, 1.21], [11.33, 2.75, 8.72], [7.46, 13.01, 3.55], [6.43, 13.64, 9.88], [6.95, 1.41, 6.35], [4.7, 2.07, 0.98], [7.28, 11.55, 6.85]], "Si": [[13.76, 11.91, 6.77], [5.59, 3.2, 11.73], [7.29, 10.66, 3.12], [13.37, 4.71, 2.02], [12.87, 2.89, 5.32], [1.7, 4.21, 1.59], [2.58, 2.1, 1.88], [0.6, 0.18, 7.09], [13.32, 10.1, 3.31], [5.05, 4.96, 3.76], [3.24, 5.74, 2.49], [7.7, 1.58, 10.42], [10.93, 2.21, 6.45], [2.73, 9.17, 4.5], [13.49, 8.38, 1.76], [2.0, 6.97, 4.06], [11.95, 3.38, 3.26], [9.99, 1.28, 10.03], [6.6, 8.85, 4.67], [6.56, 6.92, 3.31], [8.03, 13.41, 5.82], [13.04, 13.74, 3.61], [0.45, 1.19, 4.96]], "Te": [[3.75, 1.52, 11.35], [2.33, 11.95, 10.68], [1.82, 4.95, 13.11], [5.75, 11.57, 13.33], [8.28, 8.07, 6.41], [8.08, 5.06, 13.89], [11.49, 1.14, 2.15], [8.34, 2.43, 2.44], [10.35, 6.9, 10.87], [9.98, 12.2, 13.87], [0.99, 0.98, 0.2], [3.05, 0.35, 7.78], [6.19, 7.3, 11.27], [8.44, 10.0, 10.31], [6.87, 3.84, 9.59], [2.78, 8.34, 12.48], [11.99, 5.21, 13.88], [13.5, 5.61, 10.14], [9.38, 4.2, 6.09], [3.07, 6.57, 8.05]]}}, "density": {"method": "The volume that VASP's r²SCAN+rVV10 gave after the learned potential's quench.", "known_error": "It was about 4% under the measured density in 32 chalcogenide glasses and films.", "g_per_cm3": 4.56}, "thermal_conductivity": {"method": "Calculated by the harmonic theory of Allen and Feldman, in r²SCAN+rVV10 without spin, by our plane-wave PAW DFT code. That relaxed the cell's atoms again at its volume, to 0.003 eV/Å, and found its force constants by perturbation theory, at 300 eV and Γ. They were interpolated to 4×4×4 wavevectors, with the long-ranged forces of the Born charges. A mode's diffusivity sums its couplings to the others by the heat flux, and we gave that sum's delta function a Gaussian's standard deviation of 0.5 meV, which is four spacings of the lower half of the modes. The modes have Bose–Einstein statistics, and the structure is frozen at every temperature. Anharmonicity, the long free paths of sound waves, any electrons' heat and a film's interfaces are left out.", "known_error": "It usually reads low, and it failed its check on changes. For about 35 chalcogenide glasses and films at room temperature, it gave a median of about 0.75 of the measured value, and 0.6 to 1.15 for eight in ten. Most bulk selenides read about 0.7, as did Ge₂Sb₂Te₅, the best-measured film, while one laboratory's films and two Te-rich glasses mostly read high. It followed the changes among bulk Ge–Ga–Se glasses, but among like tellurides it did worse than assuming none. Other temperatures are unchecked, and many such glasses soften or crystallise below 600 K.", "at_300_k_w_per_m_k": 0.186, "along_x_y_and_z_at_300_k_w_per_m_k": [0.204, 0.198, 0.157], "by_temperature_w_per_m_k": {"100 K": 0.161, "150 K": 0.175, "200 K": 0.181, "250 K": 0.184, "300 K": 0.186, "400 K": 0.188, "500 K": 0.189, "600 K": 0.189}}, "dielectric_response": {"method": "Perturbation theory in r²SCAN+rVV10 by our DFT code, on one shifted k-point, with the ions' part from the harmonic modes at Γ. One soft mode can dominate that part in a cell.", "known_error": "These weren't checked against measurements, and defect levels in a quenched cell's gap can inflate them. In 99 chalcogenide cells the electronic constant was a median 6% above that of a method in VASP, and the static one 9%. In this cell, the program warned that the k-points may be too few for this response.", "electronic_dielectric_constant": 16.0, "static_dielectric_constant": 26.2, "mean_born_charges_e": {"Ge": 0.9, "Se": -1.81, "Si": 0.69, "Te": -1.58}}, "run_times": ["r²SCAN+rVV10 relaxation, perturbation theory with a field and Allen–Feldman sums in our DFT code (100 atoms): 1,051 s on 16 vCPUs (AMD EPYC)."]}